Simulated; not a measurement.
{"material": "amorphous Zr₄₁Ti₂₅La₂₃Sr₁₁ oxide", "family": "amorphous high-κ oxides", "design": {"base": "Zr", "second": "Ti", "second_percent": 25, "third": "Sr", "third_percent": 11, "fourth": "La", "fourth_percent": 23, "nitrogen": 0}, "nominal_atomic_percent": {"La": 8.29, "O": 63.96, "Sr": 3.96, "Ti": 9.01, "Zr": 14.77}, "method": "One cell of this glass, which learned potentials quenched from the melt and DFT then relaxed. One cell's values scatter about the glass's. Springs kept the hot anions from pairing. So fast a quench leaves more disorder than a real glass has, and the composition may really crystallise or unmix. VASP then calculated the cells in r²SCAN+rVV10 at one k-point, without spin. A cell counts as relaxed if no force is over 0.15 eV/Å. A learned potential proposes how the ions follow a strain or a field, and directions in which it slides are pinned. That can leave one cell's modulus a fifth too high. The moduli are Voigt's averages, an upper bound. Neighbours are counted within 1.32 times the cation's usual distance to its three nearest anions, and their means are over the cations. The mean bond length averages each kind of bond's median. The formation energy is from the elements' crystals and molecules, whose runs had their own cutoff and k-meshes, with no correction. The electrons' responses are plain r²SCAN's. The spectrum is of independent electrons on a finer mesh, with the empty bands raised by HSE06's shift. Tauc's line is fitted where α is 30,000 to 200,000 per cm, and no gap is given where it ends well below the cells' lowest transitions. The index is at 633 nm, from ε∞ in a finite field, with that spectrum's dispersion.", "check_against_measurements": {"summary": "Against measurements on dense films and bulk glasses of oxides and oxynitrides, this method's mean error, and its root-mean-square error in a change, were: density 1% low and 5% (45 cases); Young's modulus 18% low and 21% (29 cases); index 1% high and 3% (34 cases); dielectric constant κ 3% low and 37% (76 cases); Tauc gap 13% low and 23% (31 cases, and 1 with no value). Over amorphous materials of all sorts, they were 1% high and 2% for 50 bond lengths, and 1% high and 13% for 53 coordination numbers. No formation energy or thermal conductivity was compared.", "properties": {"density": {"bar": "met", "least_change_taken_as_resolved": "12%"}, "Young's modulus": {"bar": "missed, with an error in a change of 21% (23% among films), against a bar of 11% and 64% for predicting no change", "least_change_taken_as_resolved": "26%"}, "refractive index": {"bar": "missed, with an error in a change of 4.1% among films, against a bar of 3.5% and 19% for predicting no change", "least_change_taken_as_resolved": "7%"}, "dielectric constant κ": {"bar": "missed, with an error in a change of 37% (45% among films), against a bar of 15% and 90% for predicting no change", "least_change_taken_as_resolved": "57%"}, "Tauc gap": {"bar": "missed, with an error in a change of 23%, against a bar of 9% and 39% for predicting no change", "least_change_taken_as_resolved": "26%"}, "mean bond length": {"bar": "missed, with an error in a change of 2.7% among films, against a bar of 2% and 22% for predicting no change", "least_change_taken_as_resolved": "4%"}, "mean coordination number": {"bar": "missed, with an error in a change of 13% (15% among films), against a bar of 10% and 69% for predicting no change", "least_change_taken_as_resolved": "17%"}}}, "known_limit": "In the comparison with measurements, five of nine films with much La or Zr had a calculated κ of 1.6 to 1.8 times the measured one, though two of LaLuO₃ had a third too little. So a rise in κ that comes from adding either may not be real.", "atoms_in_the_cell": {"La": 8, "O": 62, "Sr": 4, "Ti": 9, "Zr": 14}, "density_g_per_cm3": 5.088, "youngs_modulus_gpa": 92.99, "mean_coordination": 6.2, "mean_bond_length_angstrom": 2.23, "formation_energy_ev_per_atom": -3.576, "static_dielectric_constant": 20.072, "refractive_index": 2.102, "tauc_gap_ev": 4.606, "bulk_modulus_gpa": 93.309, "shear_modulus_gpa": 34.856, "electronic_dielectric_constant": 4.258, "hse06_gap_between_levels_at_gamma_ev": 4.245, "failures": [], "structure_from_the_learned_potential": {"cubic_cell_side_angstrom": 11.084, "positions_angstrom": {"La": [[9.087, 7.756, 1.301], [0.136, 8.998, 4.304], [5.739, 1.677, 0.578], [3.247, 10.639, 2.908], [0.347, 4.98, 6.489], [10.738, 4.173, 2.127], [3.372, 6.752, 8.676], [6.85, 4.866, 1.801]], "O": [[4.04, 8.265, 10.401], [3.114, 8.402, 1.973], [4.054, 1.508, 6.868], [6.078, 3.889, 5.437], [7.07, 3.723, 10.709], [0.987, 7.621, 9.625], [5.709, 10.817, 10.061], [9.279, 8.562, 10.043], [0.865, 10.963, 2.9], [6.484, 1.12, 6.11], [3.413, 3.562, 5.092], [5.096, 9.178, 3.7], [3.627, 6.7, 4.088], [2.696, 8.527, 7.311], [11.075, 3.857, 11.026], [4.232, 3.521, 10.716], [10.21, 5.307, 8.515], [1.825, 5.079, 8.464], [2.438, 5.894, 0.049], [6.394, 6.637, 3.483], [1.735, 2.617, 3.0], [0.058, 2.802, 5.742], [6.861, 8.893, 0.372], [9.196, 8.108, 3.845], [4.103, 4.367, 2.188], [4.665, 1.082, 4.173], [7.059, 6.761, 6.312], [8.241, 0.276, 4.37], [1.054, 10.593, 7.878], [9.139, 10.203, 1.42], [7.878, 0.977, 0.076], [5.113, 5.736, 10.048], [7.05, 4.704, 7.987], [9.797, 2.289, 3.542], [3.531, 0.092, 8.715], [5.699, 2.263, 8.941], [6.177, 7.971, 8.646], [2.545, 9.382, 4.92], [7.195, 9.31, 5.757], [4.535, 4.601, 7.753], [10.316, 1.504, 1.208], [7.487, 6.447, 11.004], [10.528, 10.94, 5.402], [8.801, 5.593, 2.693], [7.349, 2.694, 2.254], [1.25, 7.06, 5.576], [4.605, 6.997, 6.504], [7.546, 10.604, 8.272], [1.321, 5.147, 3.476], [9.271, 1.282, 7.315], [0.625, 2.47, 8.557], [4.917, 9.932, 6.74], [1.579, 9.843, 10.909], [9.31, 5.281, 5.515], [11.032, 6.438, 0.7], [3.756, 0.392, 0.853], [0.208, 8.74, 1.816], [1.814, 0.833, 5.673], [10.217, 10.913, 9.996], [9.815, 9.028, 7.309], [6.55, 0.146, 2.437], [5.091, 6.659, 1.234]], "Sr": [[2.987, 2.839, 8.703], [8.409, 2.854, 5.536], [9.537, 2.37, 9.906], [8.413, 6.783, 8.452]], "Ti": [[5.956, 4.072, 9.368], [2.749, 4.114, 3.484], [5.99, 7.46, 10.757], [4.797, 2.347, 5.478], [4.739, 7.523, 2.976], [3.986, 5.123, 0.47], [5.958, 8.312, 6.879], [2.897, 7.699, 5.571], [5.811, 5.219, 6.655]], "Zr": [[1.601, 7.858, 0.672], [0.202, 1.275, 7.142], [8.196, 6.584, 4.514], [7.919, 10.263, 10.314], [8.722, 10.566, 6.435], [10.967, 9.262, 8.979], [0.444, 5.429, 9.96], [6.305, 10.789, 4.383], [3.694, 10.207, 10.425], [5.665, 0.478, 8.029], [11.002, 10.772, 0.908], [8.49, 1.031, 2.334], [2.833, 10.537, 6.806], [0.475, 1.488, 4.136]]}}, "structure_relaxed_by_dft": {"cubic_cell_side_angstrom": 11.075, "positions_angstrom": {"La": [[9.09, 7.746, 1.299], [0.148, 8.988, 4.29], [5.733, 1.677, 0.561], [3.25, 10.642, 2.901], [0.345, 4.991, 6.44], [10.719, 4.163, 2.148], [3.376, 6.743, 8.662], [6.839, 4.878, 1.78]], "O": [[4.014, 8.244, 10.408], [3.106, 8.393, 1.978], [4.057, 1.488, 6.866], [6.092, 3.887, 5.435], [7.073, 3.724, 10.695], [0.999, 7.601, 9.597], [5.702, 10.793, 10.057], [9.284, 8.549, 10.031], [0.874, 10.954, 2.905], [6.482, 1.133, 6.106], [3.426, 3.558, 5.103], [5.098, 9.161, 3.698], [3.626, 6.698, 4.099], [2.709, 8.533, 7.308], [11.02, 3.867, 11.025], [4.235, 3.519, 10.677], [10.197, 5.294, 8.496], [1.824, 5.067, 8.426], [2.433, 5.87, 0.031], [6.381, 6.636, 3.479], [1.752, 2.589, 2.999], [0.033, 2.805, 5.753], [6.858, 8.885, 0.368], [9.193, 8.108, 3.845], [4.088, 4.354, 2.185], [4.652, 1.072, 4.183], [7.057, 6.768, 6.309], [8.231, 0.279, 4.365], [1.05, 10.585, 7.865], [9.129, 10.201, 1.421], [7.872, 0.974, 0.083], [5.121, 5.723, 10.054], [7.05, 4.714, 7.976], [9.787, 2.29, 3.549], [3.528, 0.099, 8.715], [5.719, 2.254, 8.926], [6.158, 7.954, 8.659], [2.545, 9.397, 4.918], [7.192, 9.298, 5.743], [4.543, 4.59, 7.752], [10.311, 1.511, 1.218], [7.485, 6.445, 10.995], [10.522, 10.948, 5.393], [8.792, 5.596, 2.683], [7.343, 2.707, 2.254], [1.243, 7.086, 5.566], [4.606, 6.995, 6.501], [7.536, 10.565, 8.261], [1.301, 5.097, 3.554], [9.252, 1.276, 7.333], [0.628, 2.45, 8.582], [4.925, 9.929, 6.726], [1.566, 9.832, 10.868], [9.299, 5.277, 5.5], [11.05, 6.436, 0.699], [3.725, 0.415, 0.841], [0.212, 8.745, 1.799], [1.809, 0.864, 5.681], [10.195, 10.902, 9.989], [9.812, 9.015, 7.295], [6.516, 0.159, 2.433], [5.085, 6.647, 1.229]], "Sr": [[2.985, 2.832, 8.68], [8.413, 2.859, 5.54], [9.515, 2.373, 9.904], [8.413, 6.781, 8.444]], "Ti": [[5.957, 4.067, 9.35], [2.746, 4.073, 3.501], [5.984, 7.458, 10.742], [4.819, 2.332, 5.487], [4.722, 7.515, 2.97], [3.982, 5.106, 0.47], [5.957, 8.31, 6.878], [2.899, 7.714, 5.571], [5.81, 5.216, 6.642]], "Zr": [[1.607, 7.847, 0.647], [0.189, 1.279, 7.153], [8.181, 6.584, 4.499], [7.924, 10.25, 10.304], [8.716, 10.553, 6.426], [10.971, 9.252, 8.972], [0.449, 5.415, 9.935], [6.293, 10.778, 4.382], [3.689, 10.201, 10.417], [5.661, 0.471, 8.033], [10.992, 10.768, 0.91], [8.465, 1.036, 2.332], [2.828, 10.548, 6.801], [0.464, 1.477, 4.147]]}}, "run_times": ["melt and quench on the learned potential PET-MAD-S 1.6 (with VASP's single points, to correct its pressure), 6 runs (97 to 100 atoms): 6,335 to 6,514 s each on 4 vCPUs (AMD EPYC).", "r²SCAN+rVV10 relaxation in VASP, 6 runs (97 to 100 atoms): 457 to 3,702 s each on 16 vCPUs (AMD EPYC).", "r²SCAN response to a field in VASP, 4 runs (97 to 100 atoms): 2,129 to 4,758 s each on 16 vCPUs (AMD EPYC, Intel Xeon).", "r²SCAN+rVV10 force constants in VASP, 4 runs (97 to 100 atoms): 808 to 1,396 s each on 16 vCPUs (AMD EPYC).", "r²SCAN+rVV10 elastic constants in VASP, 6 runs (97 to 100 atoms): 1,200 to 2,255 s each on 16 vCPUs (AMD EPYC, Intel Xeon).", "HSE06 levels in VASP, 4 runs (97 to 100 atoms): 347 to 613 s each on 16 vCPUs (AMD EPYC, Intel Xeon).", "r²SCAN optical spectrum in VASP, 4 runs (97 to 100 atoms): 896 to 1,218 s each on 16 vCPUs (AMD EPYC, Intel Xeon)."]}